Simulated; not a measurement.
{"formula": "CoHf6Br15", "space_group": "Im-3m", "property": "electric field gradients and quadrupole couplings", "method": {"name": "r²SCAN+rVV10", "program": "dft", "known_error": "In our tests on 74 crystals, 83 quadrupole couplings of various elements lay typically 10% from the measured ones, and within 25% four times in five, though small ones can be far off."}, "notes": ["The gradients are for atoms at rest. Vzz is the tensor's principal value of largest size. A coupling is the size of eQVzz/h, for the isotope's tabulated quadrupole moment Q (Stone, IAEA, INDC(NDS)-0833, 2021). A site's number counts its element's sites in the structure's order.", "Spin–orbit coupling is left out, which can move the gradients at and beside Hf. In our tests it moved some heavy elements' by next to nothing, and Bi's in Bi₂Se₃ by over half.", "The remaining notes are on the crystal's structure and ground state.", "The gap of a halide in r²SCAN+rVV10 is typically 25 to 35% too narrow, by our tests."], "structure": {"cell": {"a": 10.585}, "sites": [["Co", "2a", 0, 0, 0], ["Hf", "12e", 0.2301, 0, 0], ["Br", "6b", 0, 0.5, 0.5], ["Br", "24h", 0, 0.2508, 0.2508]], "relaxed_in": "r²SCAN+rVV10", "starting_structure": "a guess, made by putting other elements into another crystal's structure, and relaxing or resizing it with learned potentials"}, "values": {"sites": {"Co": {"Vzz_1e21_V_per_m2": 0.0}, "Hf": {"Vzz_1e21_V_per_m2": -11.4, "asymmetry": 0.0, "isotope": "177Hf", "quadrupole_coupling_size_MHz": 928, "highest_NQR_line_MHz": 199}, "Br1": {"Vzz_1e21_V_per_m2": 28.3, "asymmetry": 0.0, "Vzz_axis": "along ⟨100⟩ (towards a neighbouring Hf)", "isotope": "79Br", "quadrupole_coupling_size_MHz": 211, "highest_NQR_line_MHz": 105}, "Br2": {"Vzz_1e21_V_per_m2": -13.7, "asymmetry": 0.01, "Vzz_axis": "along ⟨100⟩", "isotope": "79Br", "quadrupole_coupling_size_MHz": 102, "highest_NQR_line_MHz": 51.2}}}, "ground_state": {"method": "r²SCAN+rVV10", "program": "dft", "energy_above_hull_meV_per_atom": 0, "magnetic_order": "none"}, "notes_on_the_results": {"notes": ["By Löwdin's projections, Br1's p orbital along the axis of Vzz holds 1.69 electrons, and the two across it 1.90 each on average; Br2's p orbital along the axis of Vzz holds 1.84 electrons, and the two across it 1.72 each on average. These counts move charge from anions to cations, so they compare only between sites with like neighbours, and to about 0.03 electron. In our tests such counts followed large changes of a gradient, but not always those of about 10%."]}, "run_times": {"this_property": ["r²SCAN+rVV10 single point with electric field gradients (22 atoms, 4×4×4 k-mesh): 75 s on 4 vCPUs (Intel Xeon).", "r²SCAN+rVV10 single point (22 atoms, 4×4×4 k-mesh): 70 s on 4 vCPUs (Intel Xeon).", "Together these used 9.7 vCPU-minutes."]}}